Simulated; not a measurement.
{"formula": "AuSn", "space_group": "Cmcm", "property": "electric field gradients and quadrupole couplings", "method": {"name": "r²SCAN", "program": "dft", "known_error": "These runs use's own PAW data, which differ from the ground state's."}, "notes": ["The gradients are for atoms at rest. Vzz is the tensor's principal value of largest size. A coupling is the size of eQVzz/h, for the isotope's tabulated quadrupole moment Q (Stone, IAEA, INDC(NDS)-0833, 2021).", "Spin–orbit coupling is left out, which can move the gradients at and beside Au and Sn. In our tests it moved some heavy elements' by next to nothing, and Bi's in Bi₂Se₃ by over half."], "caution": "Some of these results are doubtful; see the notes after them.", "structure": {"cell": {"a": 4.032, "b": 10.955, "c": 4.01}, "sites": [["Au", "4c", 0, 0.0989, 0.25], ["Sn", "4c", 0, 0.3562, 0.25]], "relaxed_in": "r²SCAN", "starting_structure": "a calculated one from the Alexandria database"}, "values": {"sites": {"Au": {"Vzz_1e21_V_per_m2": 3.14, "asymmetry": 0.22, "Vzz_axis": "along a", "isotope": "197Au", "quadrupole_coupling_size_MHz": 41.6, "highest_NQR_line_MHz": 21.0}, "Sn": {"Vzz_1e21_V_per_m2": 3.8, "asymmetry": 0.49}}}, "ground_state": {"method": "r²SCAN", "program": "dft", "energy_above_hull_meV_per_atom": 53, "magnetic_order": "none"}, "notes_on_the_results": {"notes": ["At Au, a coarser mesh of k-points changes the gradient by 5%.", "By Löwdin's projections in the DFT code, Au's d orbitals hold 9.64 electrons, and dxy + dx²−y² − (dxz + dyz)/2 − dz² is 0.00, with z along the axis of Vzz. These counts move charge from anions to cations, so they compare only between sites with like neighbours, and to about 0.03 electron. A positive imbalance makes Vzz more positive, but uneven p orbitals, which aren't counted, often outweigh it.", "The gradient at Au is less sure than the known error says. Those of linear gold(I) were 11 to 38% too small, and those of square-planar gold(III) up to 1.9 mm/s off, most of all where the measured one is near zero.", "At Sn, a coarser mesh of k-points may change the gradient by up to a quarter, or by 0.04 × 10²¹ V/m² where it is small.", "The remaining notes are on the crystal's structure and ground state.", "The crystal lies 53 meV per atom above another structure of this formula, a measured one (COD 1510301) in space group P6_3/mmc."]}, "run_times": {"this_property": ["r²SCAN single point with electric field gradients (4 atoms, 10,976 k-points): 3.8 min on 4 vCPUs (Intel Xeon).", "r²SCAN single point with electric field gradients on a coarser k-mesh as a check (4 atoms, 4,500 k-points): 44 s on 4 vCPUs (Intel Xeon).", "r²SCAN single point (4 atoms, 2,304 k-points): 21 s on 4 vCPUs (AMD EPYC).", "Together these used 20 vCPU-minutes."]}}